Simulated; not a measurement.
{"formula": "FeBO3", "space_group": "R-3c", "property": "relaxed structure and ground state", "method": {"name": "rev-vdW-DF2", "program": "VASP 6.6.1", "in_general": "The crystal is relaxed with density functional theory in VASP, a plane-wave PAW code, using rev-vdW-DF2, a nonlocal van der Waals functional, with spin. DFT starts from a learned potential's guess (PET-MAD or PET-OMat) where that lies near the starting structure, and from the starting structure too where the guess goes far. A few collinear magnetic orders are tried wherever a moment survives, and the relaxation keeps the starting symmetry unless such an order lowers it. All this is at 0 K, for perfectly ordered crystals, without zero-point energy, spin–orbit coupling or a Hubbard U. VASP gives the energies, forces and stresses, and our own optimiser moves the atoms and the cell, with the stress corrected for the finite cutoff.", "caveats": ["This functional's exchange is a GGA's, which makes a magnetic insulator's gap far too narrow, or closes it. In our test rev-vdW-DF2 gave NiCl₂ 1.0 eV, where HSE06 gave 4.2."]}, "notes": ["This functional's exchange is a GGA's, which makes a magnetic insulator's gap far too narrow, or closes it. In our test rev-vdW-DF2 gave NiCl₂ 1.0 eV, where HSE06 gave 4.2."], "values": {"volume_Å3_per_atom": 8.97, "density_g_per_cm3": 4.24, "formation_energy_eV_per_atom": -1.921, "band_gap_eV": 0.74, "least_direct_gap_eV": 0.74, "magnetic_order": "antiferromagnetic", "net_spin_moment_μB_per_formula_unit": 0.0, "largest_atomic_spin_moment_μB": 3.67}, "structure": {"cell": {"a": 4.641, "c": 14.43}, "sites": [["Fe", "6b", 0, 0, 0], ["B", "6a", 0, 0, 0.25], ["O", "18e", 0.2983, 0, 0.25]], "relaxed_in": "rev-vdW-DF2", "starting_structure": "a measured one from the Crystallography Open Database", "before_relaxation": {"space_group": "R-3c", "cell": {"a": 4.626, "c": 14.493}, "sites": [["Fe", "6b", 0, 0, 0], ["B", "6a", 0, 0, 0.25], ["O", "18e", 0.2981, 0, 0.25]]}}, "measured": ["Measured at an unlisted temperature: a = 4.626 Å and c = 14.493 Å (Diehl, Solid State Communications, 1975; COD 1511131). The relaxed volume is 0.2% larger. In the measured cell, the relaxed fractional coordinates put every atom within 0.01 Å of its measured place."], "notes_on_the_results": {"notes": ["Relaxed FeBO₃: space group R-3c, 10 atoms in the primitive cell, 8.97 Å³ per atom, 4.24 g/cm³", "Neighbours: Fe has 6 O at 2.03 Å [FeO₆ octahedron]. B has 3 O at 1.38 Å. O has 1 B at 1.38 Å and 2 Fe at 2.03 Å. The shortest Fe–Fe distance is 3.60 Å.", "Formation energy: −1.921 eV per atom, from ferromagnetic bcc Fe (space group Im-3m), α-rhombohedral B (space group R-3m) and O₂ molecules.", "Magnetism: antiferromagnetic, with no net moment. Spins are opposed in all of the Fe–Fe pairs at 3.60 Å and in none at 4.64 Å. The spins form alternating (001) layers, 2.4 Å apart. The moments within atomic spheres, whose radii are about 0.4 of each atom's shortest bond and so grow with it, are Fe ±3.67 μB.", "This is the lowest state found from seven collinear starts. On the structure relaxed from parallel spins, rougher runs with fewer k-points give the states these energies in meV per Fe, by the share of Fe–Fe pairs that are opposed: this order (all at 3.63 Å and none at 4.67 Å), −267; 2/3 at 3.63 Å and 2/3 at 4.67 Å, −192; half at 3.63 Å and 2/3 at 4.67 Å, −171; half at 3.63 Å and none at 4.67 Å, −156; parallel, 0. With each relaxed and with the full k-points, this state lies 279 meV per Fe below parallel spins. The list leaves out further states, from −132 up. In the list, the state at 0 is a metal.", "Band gap (rev-vdW-DF2): 0.74 eV, direct, at the zone-boundary point k = (0.5, 0, 0.5). Here k is in the reciprocal axes of the conventional cell."]}, "run_times": {"this_calculation": ["VASP, rev-vdW-DF2 single point, 7 runs (10 atoms): from 36 s (4×4×4 k-mesh, spin-polarised, light settings) to 3.5 min (675 k-points, spin-polarised) on 16 vCPUs, summing to 8.9 min.", "VASP, rev-vdW-DF2 single point, 4 runs (20 atoms, spin-polarised, light settings): from 91 s (98 k-points) to 2.5 min (100 k-points) on 32 vCPUs (Intel Xeon), summing to 8.2 min.", "The learned potential PET-OMat, finite-difference Hessian to precondition DFT's relaxation, 4 runs (10 atoms): 7 to 9 s each on 4 vCPUs (Intel Xeon), summing to 32 s.", "VASP, rev-vdW-DF2 relaxation, 4 runs (10 atoms): from 2.5 min (245 k-points, 5 steps) to 3.1 min (100 k-points, spin-polarised, 3 steps) on 16 vCPUs, summing to 11 min.", "VASP, rev-vdW-DF2 single point with band energies (10 atoms, 245 k-points, bands at 281 k-points, spin-polarised): 4.0 min on 16 vCPUs (Intel Xeon).", "Together these used 11 vCPU-hours."]}}